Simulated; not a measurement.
{"formula": "Mg(OH)2", "space_group": "P-3m1", "property": "the electronic and static permittivities, Born charges and optical vibrations at Γ", "method": {"name": "the dielectric response, starting from the crystal as relaxed in BLYP", "program": "our DFT code", "run_in": "BLYP", "as_run": ["Our DFT code calculated the response to a field and the vibrations at Γ by perturbation theory in BLYP, for the relaxed crystal."], "by_quantity": ["birefringence: BLYP, of the electrons alone, at long wavelengths; in size", "refractive index: BLYP, of the electrons alone, at long wavelengths"], "in_general": "Perturbation theory gives the electronic permittivity and, except in most magnets, the Born charges. Where it can't take the ground state's functional, another stands in. Harmonic vibrations give the ions' part. Against measurements, r²SCAN's electronic permittivity was typically 5% off (HSE06's 2%), at worst 31% high or 66% low, and the top frequency 3%. Across 120 crystals, r²SCAN's static permittivity was typically 4% off below 20, and 21% above. Our DFT code gives the electrons' response and force constants. A repeat uses VASP. Our own scripts take slopes where runs give only forces or Berry phases, impose symmetry and sum rules, find the modes, and apply Gonze and Lee's formulas."}, "notes": ["Our DFT code calculated the response to a field and the vibrations at Γ by perturbation theory in BLYP, for the relaxed crystal."], "values": {"electronic_permittivity": 2.47, "static_permittivity": 6.2, "refractive_index": 1.573, "birefringence": 0.001, "lowest_optical_vibration_at_Γ_in_cm⁻¹": 257, "highest_vibration_at_Γ_without_the_longitudinal_shift_in_cm⁻¹": 3735, "highest_vibration_at_Γ_with_the_longitudinal_shift_in_cm⁻¹": 3742}, "structure": {"cell": {"a": 3.209, "c": 5.099}, "sites": [["Mg", "1a", 0, 0, 0], ["O", "2d", "1/3", "2/3", 0.2041], ["H", "2d", "1/3", "2/3", 0.3935]], "relaxed_in": "BLYP", "starting_structure": "a measured one from the Crystallography Open Database"}, "notes_on_the_results": {"notes": ["Electronic permittivity ε∞, with the ions held: 2.47 in the plane of a and b and 2.47 along c, with a mean of 2.47. Well below the gap and above the vibrations, the mean gives a refractive index of 1.573, and the birefringence is 0.001, with the lower index for a field along c.", "Born charges in e, as means over directions: Mg +2.01, O −1.33, H +0.32.", "Static permittivity, with the ions free and the cell held: 7.47 in the plane of a and b and 3.68 along c, with a mean of 6.21. Of the 3.74 that the ions add to the mean, 1.68 comes from the vibration at 333 cm⁻¹ (kinetic energy 58% Mg and 37% O), 1.65 from that at 450 cm⁻¹ (92% H) and 0.40 from that at 474 cm⁻¹ (58% Mg and 40% O). The polar vibrations' mean frequency, weighted by what each adds and taken over inverse squares, is 386 cm⁻¹.", "Optical vibrations at Γ, without the longitudinal shift, in cm⁻¹: 257 (×2), 333* (×2), 429, 450* (×2), 474*, 678 (×2), 3714, 3735*. Those marked * are infrared-active. The lowest one's kinetic energy is 99% O, and the highest one's 94% H. With the field that a long polar wave brings, the highest frequency in any direction is 3742 cm⁻¹."]}, "run_times": {"this_calculation": ["Our DFT code, BLYP DFPT Γ-point phonons, permittivity and Born charges with their ground state (5 atoms, 240 k-points, 288-point k-mesh for the field's response in a reduced basis): 26 s on 4 vCPUs (Intel Xeon)."]}}